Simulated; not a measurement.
{"formula": "LaPtAl2Ge", "space_group": "I4mm", "property": "orbital make-up of the electronic states", "method": {"name": "r²SCAN, with Löwdin's projections of the states", "program": "our DFT code", "known_error": "In our tests on 61 crystals, our DFT code and VASP agreed within 0.05 eV on a centre and 1 point on a share nine times in ten, but another choice of orbitals often changes a share by 10 to 60% of itself, and typically moves a centre by 0.1 eV, or by 0.3 for an early metal's d and 0.7 for a metal's p."}, "notes": ["Our DFT code projects the states on free atoms' orbitals, made orthogonal by Löwdin's method, and our own script averages over energy, so counts and shares are approximate.", "A shell's centre is the mean energy of the middle 80% of its filled states, over all its element's atoms, and its marks are the means around their 10% and 90% points. Its count includes its share of the bonds, so a formally empty shell has one too.", "Energies are from the Fermi level, and states are counted down to −12 eV, or −17 for La 5d, Al 3p, Ge 4s and Ge 4p. A shell may have gaps between its marks, so its centre is a mean and needn't be a level. Weight in a distant band can pull a mark far out, and the centre too.", "Densities of states are of both spins, and are converged to about 5%, except beside narrow peaks and in dips. Those at the Fermi level are averaged over about 0.1 eV, so beside a steep edge they take in its tail.", "The rest of the states lies in shells that aren't named, such as most elements' outer s, or in no orbital, as between the atoms. Most metals' empty p shells aren't projected on, so their neighbours' counts and shares take in part of that weight.", "The d shell of La is wide enough to take in part of the neighbours' states, so its weight in the filled states and at the Fermi level can be too high.", "The f shell of La is empty in the free atom, so its count is mixed in from other states, and its weight in the filled states and at the Fermi level depends much on the projection.", "These states are calculated without spin–orbit coupling, which would split Pt 5d."], "structure": {"cell": {"a": 4.304, "c": 10.809}, "sites": [["La", "2a", 0, 0, 0], ["Pt", "2a", 0, 0, 0.3476], ["Al", "4b", 0, 0.5, 0.2389], ["Ge", "2a", 0, 0, 0.579]], "relaxed_in": "r²SCAN", "starting_structure": "a calculated one from the Open Quantum Materials Database"}, "values": {"filled_shells": {"La 5d": {"electrons_per_atom": 2.2, "centre_eV": -2.66, "lower_mark_eV": -7.4, "upper_mark_eV": -0.5}, "La 4f": {"electrons_per_atom": 0.2, "centre_eV": -1.91, "lower_mark_eV": -5.4, "upper_mark_eV": -0.3}, "Pt 5d": {"electrons_per_atom": 9.0, "centre_eV": -4.24, "lower_mark_eV": -5.5, "upper_mark_eV": -2.6}, "Al 3p": {"electrons_per_atom": 2.0, "centre_eV": -3.67, "lower_mark_eV": -8.4, "upper_mark_eV": -0.7}, "Ge 4s": {"electrons_per_atom": 1.3, "centre_eV": -8.82, "lower_mark_eV": -10.2, "upper_mark_eV": -4.1}, "Ge 4p": {"electrons_per_atom": 2.9, "centre_eV": -3.08, "lower_mark_eV": -6.3, "upper_mark_eV": -1.1}}, "states_at_the_fermi_level_per_eV_per_atom": 0.25, "mean_states_per_eV_per_atom_in_ranges_from_the_fermi_level": {"−1.5 to 0 eV": 0.38, "−0.3 to 0 eV": 0.29, "0 to 0.3 eV": 0.23, "0 to 1.5 eV": 0.36}, "shares_at_the_fermi_level_percent": {"Al 3p": 31, "La 5d": 29, "Ge 4p": 12, "Pt 5d": 9, "La 4f": 5, "Ge 4s": 1, "the rest": 13}, "states_at_the_fermi_level_per_eV_per_atom_of_its_element": {"La 5d": 0.36, "La 4f": 0.064, "Pt 5d": 0.11, "Al 3p": 0.19, "Ge 4s": 0.013, "Ge 4p": 0.15}}, "ground_state": {"method": "r²SCAN", "program": "our DFT code", "energy_above_hull_meV_per_atom": 0, "magnetic_order": "none"}, "notes_on_the_results": {"notes": ["Within 1.5 eV of the Fermi level the density of states, per eV and atom and averaged over about 0.1 eV, is highest (0.55) at +1.10 eV. Within 1.5 eV of the Fermi level it is lowest (0.22) at +0.25 eV."]}, "run_times": {"this_property": ["Our DFT code, r²SCAN single point with density of states (5 atoms, 9×9×9 k-mesh, 17×17×17 k-mesh for the density of states): 58 s on 4 vCPUs (AMD EPYC)."]}}